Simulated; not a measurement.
{"property": "binding of a point defect to a dislocation", "host": "AlSb", "host_structure": "zinc-blende", "dislocation": "30° Shockley partial", "burgers_vector": "1/6⟨112⟩, 2.52 Å long", "line": "⟨110⟩", "glide_plane": "{111}", "core": "Al core", "form": "glide set, with its core atoms paired along the line", "defect": "Te in place of Sb", "series": ["Substitutes for Sb, and its vacancy, at the 30° Shockley partial (Al core) in AlSb, by defect", "Te in place of Sb at the dislocations of AlSb, by dislocation"], "definition": "The defect's energy in the perfect crystal less that at its best place found at the core, each over the same cell without it, so that a positive value means attraction. The defect is defined by the atoms added and removed, and may take any shape. The main value has the Fermi level at the middle of each method's own gap, and on each side the charge that HSE06 makes stable there, among those found. The cores' own bands keep their filling.", "cell": "A periodic cell of 576 atoms, 17.5 Å long along the line, has two straight dislocations of opposite sign, joined by a ribbon of intrinsic stacking fault. Each lies 21 Å from the nearest other, and the cell was strained to cancel its mean stress, except along the line. The two cores are chemically unlike, and can carry opposite charges, which shifts each one's electrostatic potential. One dislocation takes the defect.", "method": "Plane-wave PAW DFT in our DFT code, at 0 K, with no vibrations or spin–orbit coupling. Every run has a cutoff of 330 eV (the middle of its fade, and below the program's default for many elements), with our DFT code's larger frozen core for Sb, and Gaussian smearing of 0.01 eV. r²SCAN relaxed the structures, at its own lattice. The values in HSE06 and a dielectric-dependent r²SCAN hybrid (9.7% exact exchange, which is 1/ε∞ in r²SCAN) are single points on those. Each supercell's energy follows our DFT code's search for lower electronic states, magnetic ones included. The reference is a perfect supercell of 576 atoms with the same length along the line. Forces are under 0.02 eV/Å, at the k-point (¼, ¼, ¼). Charged cells have Kumagai and Oba's correction, with r²SCAN's static permittivity (a mean of 11.6), and the two cells are aligned by the potential at the atoms farthest from the cores. A charge counts only where our own test finds its carriers bound to the defect, and not spread through the cell or along a core. A carrier that only a hybrid's own relaxation would trap is missed.", "search": "At the core the learned potential PET-MAD made 68 relaxations, from unlike sites and from random leaps. At each charge of the main search another learned potential relaxed 48 starts. DFT relaxed 17 structures: the lowest of those and some sites picked for their strain or bonding, and at other charges its own lowest and some with a bond opened. The perfect crystal was searched likewise, with 3 in DFT.", "known_errors": "This kind of calculation missed its small check against measurements. In Si, r²SCAN binds neutral O 44% and neutral B 90% more strongly than measured, and neutral Au 53% more weakly, though measurements average over sites. A weaker check of sites, mostly against images of nitride alloys, passed with 9 of 10: in eight cases in GaN, AlN and diamond (four from one experiment) r²SCAN puts the solute on the observed side of the core, as its size alone would, and in GaN it picks the dislocation that gathers more Al, but not the one that gathers more Mg. Binding energies in other hosts, and the charge levels, are unchecked. In 15 repeats, a cell with 1.8 times the atoms changed r²SCAN's binding by 0.025 eV (3%) on average, and by up to 0.08 eV (20%) for a charged dopant in GaAs. In 5, a longer line changed it by 0.016 eV (1%) on average. In 29 random cases, two searches from different seeds, one twice as wide and neither with exchanges of atoms, gave main values within 0.05 eV in 25. For a vacancy and an interstitial in SiC they differed by 0.6 and 0.7 eV (19 and 66%). In 6 cases the energy at some charge differed by over 0.1 eV, so the other charges and the levels are less sure. On 67 bindings in 14 semiconductors, r²SCAN in VASP differed by 0.024 eV (2%) on average, and at most by 0.18 eV (43%), for Cu in InP. That leaves out five in which VASP ended in another spin state, and those in which it gave no value. In 58 tests of r²SCAN, PBEsol and RPBE on small cells, these settings gave forces within 0.5% of those at 600 eV with the default cores.", "doubts": ["A charged defect's binding here includes the electrostatic potential of a charged line, which depends on the distance to the other core, and in a real crystal on its screening."], "charge": {"at_the_core": 1, "in_the_perfect_crystal": 1}, "binding_energy_eV": {"r²SCAN": 0.34, "HSE06": 0.35, "dielectric-dependent r²SCAN hybrid": 0.35}, "agreement": "All find attraction. They span 0.01 eV, or 3% of their mean size.", "by_charge": {"+2": {"r²SCAN at the core": "leaves holes in a band", "r²SCAN in the perfect crystal": "not calculated"}, "+1": {"r²SCAN at the core": "4 Al at 2.72–2.76 Å, 0.0 μB", "r²SCAN in the perfect crystal": "4 Al at 2.77 Å, 0.0 μB", "binding_eV": {"r²SCAN": 0.34, "HSE06": 0.35}}, "0": {"r²SCAN at the core": "changes the other dislocation's bonds, probably by passing carriers to it", "r²SCAN in the perfect crystal": "leaves electrons in a band"}, "−1": {"r²SCAN at the core": "changes the other dislocation's bonds, probably by passing carriers to it", "r²SCAN in the perfect crystal": "leaves electrons in a band"}}, "charge_levels": {"about": "Transitions between the charges that count, in eV above the perfect crystal's valence edge, so with no shallow, hydrogen-like ones. HSE06 has only the charges that r²SCAN makes stable, or nearly so, in or near its gap, at the core or in the crystal. The core's are given only within the window in which the clean core stays neutral, as judged by the clean array's bands and by opening a bond to trap two carriers.", "r²SCAN": {"crystal's_gap": 1.52, "in_the_perfect_crystal": "none found", "window": [0.14, 1.0], "at_the_core": "none found", "binding_eV_with_the_Fermi_level_at_the_window's_ends": [0.34, 0.34]}, "HSE06": {"crystal's_gap": 1.79, "in_the_perfect_crystal": "none found", "window": [0.28, 1.35], "at_the_core": "none found", "binding_eV_with_the_Fermi_level_at_the_window's_ends": [0.35, 0.35]}}, "by_place": {"about": "r²SCAN's binding at each unlike place that it relaxed, with the charge +1 there and in the perfect crystal.", "columns": ["x from the core's middle (Å)", "y", "the clean site's volume (% over the crystal's)", "nearest atoms", "binding (eV)"], "rows": [[0.1, 3.1, -0.2, "4 Al at 2.72–2.76 Å", 0.34], [0.1, 3.1, 0.3, "4 Al at 2.71–2.78 Å", 0.34], [-2.3, -0.6, -0.1, "4 Al at 2.71–2.79 Å", 0.31], [2.4, -0.6, 0.7, "4 Al at 2.72–2.80 Å", 0.3], [2.2, -0.6, 9.5, "4 Al at 2.78–2.85 Å", 0.25], [-1.2, 6.6, -2.4, "4 Al at 2.73–2.76 Å", 0.17], [-0.5, -4.1, 3.7, "4 Al at 2.72–2.93 Å", 0.07], [9.6, -11.4, 0.0, "4 Al at 2.77–2.78 Å", -0.01, "between the dislocations"]]}, "structures_in_r²SCAN": {"about": "Of the main states. Atoms are given in Å from the guest, with z along the line, and at the core y normal to {111}. The crystal's nearest neighbours are 2.68 Å apart. A Löwdin charge depends on its basis, and suits only a comparison of the two places.", "clean_core": {"period_ang": 8.74, "in_8.74_ang_of_line": {"rings_of_3_4_5_or_7_atoms": {"5": 3}, "atoms_without_their_four_usual_neighbours": {"Al bonded to 1 Al and 3 Sb": 2}}, "shortest_and_longest_bonds_ang": {"Al–Sb": [2.63, 2.77], "Al–Al": [2.62, 2.62]}, "least_and_greatest_bond_angle_deg": [86, 129]}, "at_the_core": {"ang_from_the_core's_middle": 3.1, "side": "the extra half-plane's (compressed)", "clean_site's_Voronoi_volume_percent_over_the_crystal's": -0.2, "clean_site's_neighbours": {"Al": 4}, "electron's_potential_energy_at_the_clean_site_over_the_far_atoms'_eV": 0.34, "nearest_atoms": "4 Al at 2.72–2.76 Å", "ang_off_its_site": 0.02, "host_atoms_that_moved_over_0.3_bonds": 0, "Lowdin_charge_e": 0.13, "moment_added_to_the_cell_muB": 0.0, "charge_correction_eV": 0.06, "atoms": ["Te 0.00 0.00 0.00", "Al -1.24 0.82 -2.28", "Al 2.59 0.83 -0.21", "Al 0.00 -2.62 0.84", "Al -1.25 0.92 2.27", "Sb -3.67 -0.15 -2.01", "Sb 3.72 -0.19 1.94", "Sb 2.13 -3.67 -0.46", "Sb -1.21 3.47 -2.20", "Al 0.05 -2.56 3.46", "Sb 2.54 3.48 -0.17", "Sb 0.06 -0.04 4.33", "Sb -1.24 3.55 2.16", "Sb -3.66 -0.19 2.35", "Sb -2.33 -3.73 0.29", "Sb 0.06 -0.06 -4.42", "Sb 3.71 -0.14 -2.44"]}, "in_the_perfect_crystal": {"nearest_atoms": "4 Al at 2.77 Å", "ang_off_its_site": 0.0, "host_atoms_that_moved_over_0.3_bonds": 0, "Lowdin_charge_e": 0.12, "moment_added_to_the_cell_muB": 0.0, "charge_correction_eV": 0.06, "atoms": ["Te 0.00 0.00 0.00", "Al 2.61 0.92 0.00", "Al -1.31 0.92 -2.26", "Al 0.00 -2.77 0.00", "Al -1.31 0.92 2.26", "Sb -3.80 -0.01 2.17", "Sb -1.25 3.58 2.17", "Sb -3.80 -0.01 -2.18", "Sb 1.27 -3.56 2.20", "Sb -1.25 3.58 -2.18", "Sb 3.78 -0.01 2.20", "Sb -2.54 -3.56 0.00", "Sb 0.02 -0.01 4.38", "Sb 1.27 -3.56 -2.20", "Sb 2.52 3.58 0.00", "Sb 3.78 -0.01 -2.20", "Sb 0.01 -0.01 -4.38"]}}, "run_times": ["r²SCAN relaxation of the host alone in the dipole's cell, with a search for lower electronic states, in our DFT code (576 atoms): 37 s on one H100.", "a search of a defect's sites and shapes, with the learned potential PET-MAD, 2 runs (576 atoms): 116 to 159 s each on 16 vCPUs (AMD EPYC, Intel Xeon).", "r²SCAN relaxation of the defect in the dipole's cell, with a search for lower electronic states, in our DFT code, 17 runs (576 atoms): 37 to 229 s each on one H100.", "relaxations with a learned potential, and not DFT, 7 runs (576 atoms): 3 to 5 s each on one shared H100.", "HSE06 single point of the defect in the dipole's cell, with a search for lower electronic states, in our DFT code, 2 runs (576 atoms): 73 s each on one H100.", "HSE06 single point of the host alone in the dipole's cell, with a search for lower electronic states, in our DFT code (576 atoms): 66 s on one H100.", "r²SCAN relaxation of carriers that the clean core traps, in the dipole's cell, with a search for lower electronic states, in our DFT code, 2 runs (576 atoms): 34 to 206 s each on one H100.", "HSE06 single point of carriers that the clean core traps, in the dipole's cell, with a search for lower electronic states, in our DFT code (576 atoms): 61 s on one H100.", "dielectric-dependent r²SCAN hybrid single point of the defect in the dipole's cell, with a search for lower electronic states, in our DFT code (576 atoms): 103 s on one H100.", "dielectric-dependent r²SCAN hybrid single point of the host alone in the dipole's cell, with a search for lower electronic states, in our DFT code (576 atoms): 89 s on one H100.", "r²SCAN relaxation of the host alone in the perfect supercell, with a search for lower electronic states, in our DFT code (576 atoms): 31 s on one H100.", "r²SCAN relaxation of the defect in the perfect supercell, with a search for lower electronic states, in our DFT code, 3 runs (576 atoms): 39 to 80 s each on one H100.", "HSE06 single point of the defect in the perfect supercell, with a search for lower electronic states, in our DFT code (576 atoms): 74 s on one H100.", "HSE06 single point of the host alone in the perfect supercell, with a search for lower electronic states, in our DFT code (576 atoms): 67 s on one H100.", "dielectric-dependent r²SCAN hybrid single point of the defect in the perfect supercell, with a search for lower electronic states, in our DFT code (576 atoms): 103 s on one H100.", "dielectric-dependent r²SCAN hybrid single point of the host alone in the perfect supercell, with a search for lower electronic states, in our DFT code (576 atoms): 93 s on one H100."]}